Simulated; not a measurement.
{"formula": "Ni3VO4(AsO4)", "space_group": "C2/m", "property": "infrared spectrum", "method": {"name": "r²SCAN+U (U = 2.4 eV on Ni and 1 eV on V), from the harmonic vibrations at Γ and the Born charges, with those charges from Berry phases, and with the electronic permittivity in HSE06", "program": "dft", "known_error": "In our tests of r²SCAN on 200 measured infrared and Raman lines of 41 crystals, half of the frequencies were within 1.6% and nine in ten within 7%, soft ones worst, but no intensity was compared with a measurement; none of those tests was on a magnet."}, "notes": ["In our tests HSE06's electronic permittivity was 5% below the measured one in MnO, and 7 to 25% below PBEsol+U's in four oxides.", "By symmetry, the optical modes are 21Ag + 15Bg, seen in Raman spectra alone; and 16Au + 23Bu, seen in infrared spectra alone.", "Only a few kinds of bond are examined in naming a mode's motion, so it may also stretch others.", "The magnetic order has less symmetry than the atoms, and the modes are averaged over its domains, so any splitting that it causes is left out.", "The lines are at their harmonic, transverse frequencies. Stability away from Γ wasn't calculated. Intensities are areas, averaged over directions and for a mole of the formula as it's written. A relative one has the largest as 100, and is null where symmetry forbids the line. Brackets give the direction of the field that is absorbed. Only the main shares of the kinetic energy are given.", "The remaining notes are on the crystal's structure and ground state.", "In our tests on oxides of divalent Mn or Ni, the gap in r²SCAN with a U was mostly too narrow, by up to 1.8 eV.", "r²SCAN+U can choose the wrong magnetic order, or give one to a crystal that really has none."], "caution": "Some of these results are doubtful; see the notes after them.", "values": {"infrared_active_lines": 39, "strongest_line_cm-1": 787, "its_intensity_km_per_mol": 1606, "total_intensity_km_per_mol": 8886, "highest_polar_longitudinal_frequency_cm-1": 924, "lines": [{"frequency_cm-1": 124, "symmetry": "Ag", "relative_intensity": null, "raman_active": true, "kinetic_energy": "Ni 51%, O 20%, As 20%"}, {"frequency_cm-1": 138, "symmetry": "Bg", "relative_intensity": null, "raman_active": true, "kinetic_energy": "Ni 63%, O 25%"}, {"frequency_cm-1": 144, "symmetry": "Au (∥ b)", "relative_intensity": 0, "raman_active": false, "kinetic_energy": "Ni 40%, O 23%, As 21%"}, {"frequency_cm-1": 147, "symmetry": "Bu (⊥ b)", "relative_intensity": 0, "raman_active": false, "kinetic_energy": "Ni 69%, O 24%"}, {"frequency_cm-1": 153, "symmetry": "Bg", "relative_intensity": null, "raman_active": true, "kinetic_energy": "As 44%, O 30%, Ni 24%"}, {"frequency_cm-1": 156, "symmetry": "Au (∥ b)", "relative_intensity": 0, "raman_active": false, "kinetic_energy": "Ni 87%"}, {"frequency_cm-1": 166, "symmetry": "Bg", "relative_intensity": null, "raman_active": true, "kinetic_energy": "V 39%, O 31%, Ni 30%"}, {"frequency_cm-1": 173, "symmetry": "Au (∥ b)", "relative_intensity": 0, "raman_active": false, "kinetic_energy": "Ni 89%"}, {"frequency_cm-1": 173, "symmetry": "Bu (⊥ b)", "relative_intensity": 0, "raman_active": false, "kinetic_energy": "Ni 64%, O 22%"}, {"frequency_cm-1": 179, "symmetry": "Bg", "relative_intensity": null, "raman_active": true, "kinetic_energy": "Ni 73%, O 25%"}, {"frequency_cm-1": 180, "symmetry": "Bu (⊥ b)", "relative_intensity": 0, "raman_active": false, "kinetic_energy": "Ni 50%, O 21%, As 16%"}, {"frequency_cm-1": 186, "symmetry": "Ag", "relative_intensity": null, "raman_active": true, "kinetic_energy": "Ni 48%, As 32%, O 17%"}, {"frequency_cm-1": 187, "symmetry": "Bg", "relative_intensity": null, "raman_active": true, "kinetic_energy": "Ni 54%, O 33%"}, {"frequency_cm-1": 198, "symmetry": "Bu (⊥ b)", "relative_intensity": 0, "raman_active": false, "kinetic_energy": "O 29%, Ni 25%, V 25%"}, {"frequency_cm-1": 199, "symmetry": "Ag", "relative_intensity": null, "raman_active": true, "kinetic_energy": "Ni 28%, As 27%, V 23%"}, {"frequency_cm-1": 202, "symmetry": "Au (∥ b)", "relative_intensity": 0, "raman_active": false, "kinetic_energy": "Ni 74%"}, {"frequency_cm-1": 215, "symmetry": "Ag", "relative_intensity": null, "raman_active": true, "kinetic_energy": "O 37%, V 30%, As 22%"}, {"frequency_cm-1": 218, "symmetry": "Bu (⊥ b)", "relative_intensity": 1, "raman_active": false, "kinetic_energy": "Ni 71%, O 22%"}, {"frequency_cm-1": 229, "symmetry": "Bu (⊥ b)", "relative_intensity": 0, "raman_active": false, "kinetic_energy": "Ni 54%, O 26%"}, {"frequency_cm-1": 235, "symmetry": "Ag", "relative_intensity": null, "raman_active": true, "kinetic_energy": "O 64%, Ni 18%"}, {"frequency_cm-1": 249, "symmetry": "Au (∥ b)", "relative_intensity": 9, "raman_active": false, "kinetic_energy": "Ni 57%, O 29%"}, {"frequency_cm-1": 253, "symmetry": "Ag", "relative_intensity": null, "raman_active": true, "kinetic_energy": "Ni 40%, O 34%, As 17%"}, {"frequency_cm-1": 255, "symmetry": "Au (∥ b)", "relative_intensity": 12, "raman_active": false, "kinetic_energy": "Ni 58%, O 27%, V 16%"}, {"frequency_cm-1": 268, "symmetry": "Bu (⊥ b)", "relative_intensity": 10, "raman_active": false, "kinetic_energy": "Ni 45%, O 30%"}, {"frequency_cm-1": 273, "symmetry": "Ag", "relative_intensity": null, "raman_active": true, "kinetic_energy": "O 54%, V 20%"}, {"frequency_cm-1": 292, "symmetry": "Bu (⊥ b)", "relative_intensity": 21, "raman_active": false, "kinetic_energy": "Ni 60%, O 32%"}, {"frequency_cm-1": 293, "symmetry": "Bg", "relative_intensity": null, "raman_active": true, "kinetic_energy": "O 81%"}, {"frequency_cm-1": 295, "symmetry": "Bg", "relative_intensity": null, "raman_active": true, "kinetic_energy": "O 94%"}, {"frequency_cm-1": 310, "symmetry": "Bu (⊥ b)", "relative_intensity": 12, "raman_active": false, "kinetic_energy": "Ni 52%, O 43%"}, {"frequency_cm-1": 314, "symmetry": "Bg", "relative_intensity": null, "raman_active": true, "kinetic_energy": "O 90%"}, {"frequency_cm-1": 319, "symmetry": "Au (∥ b)", "relative_intensity": 0, "raman_active": false, "kinetic_energy": "O 87%"}, {"frequency_cm-1": 321, "symmetry": "Bu (⊥ b)", "relative_intensity": 6, "raman_active": false, "kinetic_energy": "O 70%, Ni 17%"}, {"frequency_cm-1": 323, "symmetry": "Ag", "relative_intensity": null, "raman_active": true, "kinetic_energy": "O 59%, Ni 31%"}, {"frequency_cm-1": 325, "symmetry": "Bu (⊥ b)", "relative_intensity": 7, "raman_active": false, "kinetic_energy": "O 43%, Ni 39%"}, {"frequency_cm-1": 326, "symmetry": "Au (∥ b)", "relative_intensity": 0, "raman_active": false, "kinetic_energy": "O 82%"}, {"frequency_cm-1": 331, "symmetry": "Bg", "relative_intensity": null, "raman_active": true, "kinetic_energy": "O 86%"}, {"frequency_cm-1": 333, "symmetry": "Ag", "relative_intensity": null, "raman_active": true, "kinetic_energy": "O 45%, Ni 41%"}, {"frequency_cm-1": 336, "symmetry": "Bu (⊥ b)", "relative_intensity": 2, "raman_active": false, "kinetic_energy": "O 64%, Ni 20%"}, {"frequency_cm-1": 349, "symmetry": "Bu (⊥ b)", "relative_intensity": 3, "raman_active": false, "kinetic_energy": "O 64%, Ni 21%"}, {"frequency_cm-1": 349, "symmetry": "Au (∥ b)", "relative_intensity": 4, "raman_active": false, "kinetic_energy": "O 90%"}, {"frequency_cm-1": 351, "symmetry": "Ag", "relative_intensity": null, "raman_active": true, "kinetic_energy": "O 93%"}, {"frequency_cm-1": 378, "symmetry": "Au (∥ b)", "relative_intensity": 0, "raman_active": false, "kinetic_energy": "O 92%"}, {"frequency_cm-1": 385, "symmetry": "Bg", "relative_intensity": null, "raman_active": true, "kinetic_energy": "O 88%"}, {"frequency_cm-1": 392, "symmetry": "Bu (⊥ b)", "relative_intensity": 11, "raman_active": false, "kinetic_energy": "O 84%"}, {"frequency_cm-1": 399, "symmetry": "Ag", "relative_intensity": null, "raman_active": true, "kinetic_energy": "O 91%"}, {"frequency_cm-1": 403, "symmetry": "Au (∥ b)", "relative_intensity": 4, "raman_active": false, "kinetic_energy": "O 92%"}, {"frequency_cm-1": 422, "symmetry": "Ag", "relative_intensity": null, "raman_active": true, "kinetic_energy": "O 93%"}, {"frequency_cm-1": 436, "symmetry": "Au (∥ b)", "relative_intensity": 8, "raman_active": false, "kinetic_energy": "O 91%"}, {"frequency_cm-1": 441, "symmetry": "Bg", "relative_intensity": null, "raman_active": true, "kinetic_energy": "O 86%"}, {"frequency_cm-1": 446, "symmetry": "Ag", "relative_intensity": null, "raman_active": true, "kinetic_energy": "O 93%"}, {"frequency_cm-1": 454, "symmetry": "Bu (⊥ b)", "relative_intensity": 7, "raman_active": false, "kinetic_energy": "O 90%"}, {"frequency_cm-1": 462, "symmetry": "Au (∥ b)", "relative_intensity": 11, "raman_active": false, "kinetic_energy": "O 90%"}, {"frequency_cm-1": 466, "symmetry": "Bu (⊥ b)", "relative_intensity": 10, "raman_active": false, "kinetic_energy": "O 87%"}, {"frequency_cm-1": 468, "symmetry": "Bg", "relative_intensity": null, "raman_active": true, "kinetic_energy": "O 95%"}, {"frequency_cm-1": 478, "symmetry": "Ag", "relative_intensity": null, "raman_active": true, "kinetic_energy": "O 90%"}, {"frequency_cm-1": 486, "symmetry": "Bu (⊥ b)", "relative_intensity": 13, "raman_active": false, "kinetic_energy": "O 89%"}, {"frequency_cm-1": 494, "symmetry": "Ag", "relative_intensity": null, "raman_active": true, "kinetic_energy": "O 92%"}, {"frequency_cm-1": 505, "symmetry": "Bg", "relative_intensity": null, "raman_active": true, "kinetic_energy": "O 91%"}, {"frequency_cm-1": 507, "symmetry": "Au (∥ b)", "relative_intensity": 7, "raman_active": false, "kinetic_energy": "O 90%"}, {"frequency_cm-1": 653, "symmetry": "Bu (⊥ b)", "relative_intensity": 79, "raman_active": false, "kinetic_energy": "O 74%, V 21%", "motion": "stretches V–O"}, {"frequency_cm-1": 660, "symmetry": "Ag", "relative_intensity": null, "raman_active": true, "kinetic_energy": "O 76%", "motion": "stretches As–O and V–O"}, {"frequency_cm-1": 663, "symmetry": "Bu (⊥ b)", "relative_intensity": 89, "raman_active": false, "kinetic_energy": "O 81%", "motion": "stretches As–O"}, {"frequency_cm-1": 693, "symmetry": "Ag", "relative_intensity": null, "raman_active": true, "kinetic_energy": "O 83%", "motion": "stretches V–O and As–O"}, {"frequency_cm-1": 782, "symmetry": "Bg", "relative_intensity": null, "raman_active": true, "kinetic_energy": "O 75%", "motion": "stretches As–O"}, {"frequency_cm-1": 787, "symmetry": "Au (∥ b)", "relative_intensity": 100, "raman_active": false, "kinetic_energy": "O 76%", "motion": "stretches As–O"}, {"frequency_cm-1": 801, "symmetry": "Bg", "relative_intensity": null, "raman_active": true, "kinetic_energy": "O 70%, V 22%", "motion": "stretches V–O"}, {"frequency_cm-1": 801, "symmetry": "Bu (⊥ b)", "relative_intensity": 54, "raman_active": false, "kinetic_energy": "O 78%", "motion": "stretches As–O and V–O"}, {"frequency_cm-1": 803, "symmetry": "Ag", "relative_intensity": null, "raman_active": true, "kinetic_energy": "O 80%", "motion": "stretches As–O"}, {"frequency_cm-1": 808, "symmetry": "Au (∥ b)", "relative_intensity": 15, "raman_active": false, "kinetic_energy": "O 69%, V 25%", "motion": "stretches V–O"}, {"frequency_cm-1": 810, "symmetry": "Bu (⊥ b)", "relative_intensity": 3, "raman_active": false, "kinetic_energy": "O 97%", "motion": "stretches As–O"}, {"frequency_cm-1": 819, "symmetry": "Ag", "relative_intensity": null, "raman_active": true, "kinetic_energy": "O 95%", "motion": "stretches As–O"}, {"frequency_cm-1": 827, "symmetry": "Ag", "relative_intensity": null, "raman_active": true, "kinetic_energy": "O 70%, V 27%", "motion": "stretches V–O"}, {"frequency_cm-1": 833, "symmetry": "Bu (⊥ b)", "relative_intensity": 26, "raman_active": false, "kinetic_energy": "O 94%", "motion": "stretches V–O"}, {"frequency_cm-1": 849, "symmetry": "Ag", "relative_intensity": null, "raman_active": true, "kinetic_energy": "O 93%", "motion": "stretches V–O"}, {"frequency_cm-1": 875, "symmetry": "Bu (⊥ b)", "relative_intensity": 26, "raman_active": false, "kinetic_energy": "O 76%, V 19%", "motion": "stretches V–O"}]}, "structure": {"cell": {"a": 11.34, "b": 5.923, "c": 8.205, "beta": 89.98}, "sites": [["Ni", "2a", 0, 0, 0], ["Ni", "2d", 0, 0.5, 0.5], ["Ni", "8j", 0.1319, 0.2493, 0.7473], ["V", "4i", 0.377, 0, 0.8823], ["As", "4i", 0.1251, 0, 0.383], ["O", "4i", 0.0036, 0, 0.2509], ["O", "4i", 0.247, 0, 0.2647], ["O", "4i", 0.2493, 0, 0.771], ["O", "4i", 0.4987, 0, 0.2536], ["O", "8j", 0.1181, 0.2659, 0.9977], ["O", "8j", 0.1212, 0.2363, 0.4981]], "relaxed_in": "r²SCAN+U (U = 2.4 eV on Ni and 1 eV on V)", "starting_structure": "a calculated one from the Materials Project"}, "ground_state": {"method": "r²SCAN+U", "program": "dft", "energy_above_hull_meV_per_atom": 0, "magnetic_order": "antiferromagnetic"}, "notes_on_the_results": {"notes": ["The second strongest line, at 663 cm⁻¹, is 89% as strong as the strongest, so a small error could make them change places.", "The Born charges, as means over directions and each element's atoms, are 2.32 for Ni, 3.99 for V, 3.90 for As and −1.85 for O. A line's dipole needn't follow from the mean Born charges, since their principal values run from 1.57 to 3.23 for Ni and from −3.81 to −0.78 for O."]}, "run_times": {"this_property": ["r²SCAN+U finite-difference Γ-point phonons with their ground state (52 atoms, 36 k-points, spin-polarised): 2.3 h on 16 vCPUs (Intel Xeon).", "r²SCAN+U single point with Berry-phase polarisation, 79 runs (52 atoms, 45 k-points, spin-polarised): 59 s to 5.0 min each on 16 vCPUs, summing to 2.9 h.", "HSE06 single point (52 atoms, 12 k-points, spin-polarised): 2.2 min on 16 vCPUs (Intel Xeon).", "HSE06 DFPT permittivity and Born charges with their ground state (52 atoms, 12 k-points, further k-points of its own for the field's response, spin-polarised): 16 min on 32 vCPUs (AMD EPYC).", "Together these used 92 vCPU-hours."]}}